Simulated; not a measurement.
{"formula": "Y2Au", "space_group": "Cmc2_1", "property": "plasma frequency and Fermi velocity", "method": {"name": "r²SCAN", "program": "The DFT code and BoltzTraP2 26.3.1", "known_error": "In our tests on 28 metals, its plasma frequencies missed the measured ones by 13% in the median and were mostly too high, most of all in the magnets Fe and FeSn, at 1.7 and 2.6 times the measured."}, "notes": ["BoltzTraP2 interpolated the bands from 896 irreducible k-points. The sums over the Fermi surface are at 300 K, without spin–orbit coupling. The plasma frequency is Drude's, unscreened. All electrons are taken to have one mean free path λ, which isn't calculated. Correlations that make electrons heavier are left out.", "These are the figures of the magnetic order that is given, and can change much with that order."], "caution": "The crystal's structure or ground state is in some doubt; see the notes after the results.", "values": {"plasma_frequency_eV": 2.53, "rms_fermi_velocity_1e5_m_per_s": 2.81, "resistivity_times_mean_free_path_1e-16_ohm_m2": 24.6, "lowest_plasma_frequency_eV": 1.8, "highest_plasma_frequency_eV": 3.3, "resistivity_times_mean_free_path_along_best_axis_1e-16_ohm_m2": 16.4, "resistivity_times_mean_free_path_along_worst_axis_1e-16_ohm_m2": 35.9}, "structure": {"cell": {"a": 3.758, "b": 12.839, "c": 6.871}, "sites": [["Y", "4a", 0, 0.0217, 0], ["Y", "4a", 0, 0.2917, 0.1879], ["Au", "4a", 0, 0.3807, 0.7728]], "relaxed_in": "r²SCAN", "starting_structure": "a calculated one from the Alexandria database"}, "ground_state": {"method": "r²SCAN", "program": "dft", "energy_above_hull_meV_per_atom": 67, "magnetic_order": "antiferromagnetic"}, "notes_on_the_results": {"notes": ["The plasma frequency is 3.30 eV along a, 2.24 along b and 1.80 along c, with a root mean square of 2.53. On their own k-mesh, these sums have 0.85 states per eV and atom at the Fermi level.", "The resistivity times λ is 16.4 × 10⁻¹⁶ Ω m² along a, 30.5 along b and 35.9 along c, with a harmonic mean of 24.6.", "The remaining notes are on the crystal's structure and ground state.", "The crystal lies 67 meV per atom above another structure of this formula, a measured one (COD 2018284) in space group Pnma.", "DFT often gives a metal weak moments that the real one lacks, so this one's may not be real."]}, "run_times": {"this_property": ["r²SCAN single point with band energies, 5 runs (6 atoms, 540 k-points, spin-polarised): from 63 s (bands at 320 k-points) to 2.2 min (bands at 896 k-points) on 16 vCPUs (Intel Xeon), summing to 7.7 min.", "BoltzTraP2, band interpolation and Boltzmann transport, 3 runs (6 atoms, 12 bands): from 5 s (137 irreducible k-points) to 6 s (896 irreducible k-points) on 4 vCPUs (AMD EPYC), summing to 17 s.", "Together these used 2.1 vCPU-hours."]}}